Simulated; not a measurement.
{"formula": "Pb2CeCl8", "space_group": "C2/m", "property": "effective masses", "method": {"name": "r²SCAN+rVV10 without spin–orbit coupling or phonons, as the bare bands' conductivity masses, averaged over each edge's carriers at 300 K", "program": "The DFT code and BoltzTraP2 26.3.1"}, "notes": ["A carrier's mass is the harmonic mean over directions.", "The distance to the next band is the least at one k-point, among the states within 0.1 eV of the edge.", "A density-of-states mass gives the effective density of states at 300 K, and can lie under the conductivity mass where a band isn't parabolic.", "Spin–orbit coupling on its heavy atoms can change the masses markedly.", "Values are capped at 50 mₑ. A heavier mass is only rough, and the interpolation's noise can make it far too light.", "Coordinates of k are in the reciprocal axes of the conventional cell."], "caution": "Some of these results are doubtful; see the notes after them.", "structure": {"cell": {"a": 12.115, "b": 9.151, "c": 6.154, "beta": 108.23}, "sites": [["Pb", "4i", 0.3466, 0, 0.5925], ["Ce", "2a", 0, 0, 0], ["Cl", "4i", 0.126, 0, 0.7352], ["Cl", "4i", 0.4159, 0, 0.2002], ["Cl", "8j", 0.1481, 0.1965, 0.248]], "relaxed_in": "r²SCAN+rVV10", "starting_structure": "a calculated one from the Alexandria database"}, "values": {"electron_mass_mₑ": "over 50", "electron_masses_by_direction_mₑ": {"at 5° from the normal to the ab plane": "over 50", "along b": "over 50", "at 5° from a": "over 50"}, "electron_density_of_states_mass_mₑ": 36, "effective_density_of_conduction_states_at_300_K_per_cm3": 5.5e+21, "conduction_bottom_at": "zone-boundary point k = (0, 0, 0.5)", "distance_to_the_next_conduction_band_eV": 0.08, "hole_mass_mₑ": 4.3, "hole_masses_by_direction_mₑ": {"at 8° from [10−1]": 1.8, "at 30° from [101]": 11, "along b": 17}, "hole_density_of_states_mass_mₑ": 9.8, "effective_density_of_valence_states_at_300_K_per_cm3": 7.7e+20, "valence_top_at": "near k = (0, 0.48, 0)", "distance_to_the_next_valence_band_eV": 0.13}, "ground_state": {"method": "r²SCAN+rVV10", "program": "dft", "energy_above_hull_meV_per_atom": 52, "magnetic_order": "none"}, "notes_on_the_results": {"notes": ["The conduction band comes within 0.02 eV of its bottom at a point near k = (0, 0.48, 0) too.", "Electrons, whose edge lies at the zone-boundary point k = (0, 0, 0.5): 1700 mₑ at 5° from the normal to the ab plane, 2700 along b and 5600 at 5° from a, with a harmonic mean of 2700. Their band comes within 0.02 eV of that edge at a point near k = (0, 0.48, 0), where the gap counts as direct. Their density-of-states mass, with all bands and valleys, is 36.3 mₑ. At the edge's own wavevector, the next band lies 0.13 eV higher. Among the states within 0.1 eV of the edge, that vertical distance falls to about 0.08 eV.", "HSE06 puts the conduction bottom at zone-boundary point k = (1, 0, −0.5), so the electrons' masses may differ from these.", "The gap of these bands, 1.38 eV, is well under HSE06's with spin–orbit coupling, 2.34, so their edges may be other states than the real ones, or have other shapes.", "The conduction band may be cerium's 4f, which r²SCAN misplaces.", "The remaining notes are on the crystal's structure and ground state.", "The crystal's relaxation moved far from the starting structure.", "The crystal's strongest bonds, judged by their lengths, formed layers before its relaxation, and now form a three-dimensional network.", "Spin–orbit coupling narrows the gap in r²SCAN+rVV10 little, if at all. In our tests on such compounds of Pb, Bi or Po, that gap was typically 20 to 30% narrower than HSE06's, which may itself be too wide."], "on_the_method": {"known_error": "We have no test on bands as narrow as its electrons' and holes', whose masses depend strongly on the functional, and whose real carriers often hop as small polarons."}}, "run_times": {"this_property": ["r²SCAN+rVV10 single point with band energies, 5 runs (11 atoms, 30 k-points): from 8 s (bands at 54 k-points) to 35 s (bands at 320 k-points) on 16 vCPUs, summing to 89 s.", "r²SCAN+rVV10 single point with band energies (11 atoms, 30 k-points, bands at 1 k-point): 14 s on 4 vCPUs (Intel Xeon).", "BoltzTraP2, band interpolation and Boltzmann transport (11 atoms, 11 bands, 580 irreducible k-points): 8 s on 4 vCPUs (AMD EPYC).", "Together these used 25 vCPU-minutes."]}}